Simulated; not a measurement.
{"step": "AlClF2* → AlClF* + F*", "face": "IrAl(110)", "about": "Part of a network of reactions for the thermal atomic layer deposition of IrAl on itself. The slab was cut from the crystal at rev-vdW-DF2's lattice (a = 3.006 Å), and is 6.5 Å thick, with its lowest 50% of atoms held and Al and Ir outermost. In rev-vdW-DF2 it had the lowest surface energy, by only 1 to 3%, of 8 endings of 5 low-index faces that aren't polar, each in its smallest cell, at chemical potentials midway between those of the film's equilibria with its two neighbouring solids. In rev-vdW-DF2's tests of this slab with Cl, CO and an adatom, a finer k-mesh than the energies' moved an energy of adsorption by up to 0.04 eV (2.2%), a wider cell (where the site was the same) by 0.02 eV (1.0%), and more held layers by 0.08 eV (4.1%), where the percentages are of those energies' mean size.", "method": "Plane-wave PAW DFT in our DFT code. rev-vdW-DF2 made the structures and vibrations, from starts that learned potentials proposed, and r²SCAN+rVV10, optB88-vdW and RPBE are single points on those structures. optB88-vdW is close kin to rev-vdW-DF2, so their agreement shows little, and RPBE has no dispersion, so it binds large fragments too weakly. A star marks what is adsorbed. Each fragment is alone in its cell on a clean face, where a film that grows is crowded and rough. Energies are electronic, with no zero-point energy unless they say so. The slab is Al32Ir32, with its lowest 32 atoms held, in a cell of 1.02 nm² by 22.5 Å, with a dipole correction. Its k-mesh is 2×2 shifted for structures and 3×3 for energies, which are extrapolated from a Gaussian smearing of 0.2 eV. Each energy had a search for lower electronic states. rev-vdW-DF2's also tested for a magnet, and the other methods have spin only where it found one. Wavenumbers are with the slab held still, so by the reduced mass the stretch of a bond to one of its atoms is too low, by up to about half where that atom is much the lighter. Reactants and products are each at their lowest found, and apart, from runs that aren't among those timed here. Free molecules and solids were relaxed in rev-vdW-DF2 too, in cells and meshes of their own, and each method has one cutoff for them and the slab. Atoms count as bonded within 1.22 times the sum of their covalent radii plus 0.1 Å, and hollows of different stacking aren't told apart.", "search": "The learned potential PET-MAD began 18 scans and 40 guesses with the bonds half made, and refined the lowest, which it also tried at 24 other places. Another learned potential climbed from 32 copies of the lowest tops. DFT tried 5 of the lowest paths, and a lower one may exist. Moves between sites and conformers are taken to be faster than the step. One calculator jumped between all these structures, which is the likely cause of any warning on its trajectory's energy.", "known_errors": ["Against 15 barriers of small molecules on Ru, Rh, Ir and NiAl, derived from measurements (three are those of functionals that match molecular beams, one of them RPBE), the mean absolute error was 0.41 eV (46% of the mean size) in rev-vdW-DF2, 0.50 (55%) in r²SCAN+rVV10, 0.35 (39%) in optB88-vdW and 0.16 (18%) in RPBE. On average rev-vdW-DF2 put the 7 from the gas 0.56 eV (77%) too low, the 5 splittings on the surface 0.29 eV (31%) too low and the 3 recombinations 0.28 eV (22%) too high. In rev-vdW-DF2, 29 differences between them of over 0.2 eV (0.87 on average) were 58% off, and 86% had the right sign. So rev-vdW-DF2 missed our pass mark (0.2 eV and 25%, with differences under 50% off and 85% right in sign). RPBE met it. Trends between faces are barely tested. No measured case had a halogen, a precursor or a large ligand, or was on Mo or a silicide.", "In all 26 whole reactions that were checked against tabulated enthalpies (of metal halides, carbonyls and RuO₄), all four methods put the way from the gaseous precursor to the film too far uphill, by a mean 1.6 to 1.9 eV a molecule (47% to 57% of the mean size). Their spread doesn't show this error, and how it's shared among the steps is unknown.", "A random 162 steps were searched again on PET-MAD alone, about three times as hard and from another seed. In rev-vdW-DF2 its top was over 0.1 eV lower (about 14% of a typical barrier) in 24, and that much higher in 11. Only 10 of the lower ones were converged saddles that lead to the products, and those were at most 0.5 eV lower.", "As a test of the program alone, VASP made r²SCAN+rVV10 single points on the same structures for 1099 steps of smaller fragments without spin. Its barriers differed from our DFT code's by a mean 0.004 eV (0.6% of their mean size), and by at most 0.03."], "outcome": "The top is a saddle that was converged on DFT's forces, with a negative curvature along its mode. DFT relaxations from its two sides gave the structures before and after it. Those could stop at 0.05 eV/Å, so either may be a shelf and no true minimum.", "top_above_the_reactants_eV": {"rev-vdW-DF2": 0.75, "r²SCAN+rVV10": 0.84, "optB88-vdW": 0.75, "RPBE": 0.71, "range": "0.13 eV, 17% of their mean size (0.09 eV without RPBE)"}, "top_above_the_free_molecule_eV": {"rev-vdW-DF2": -1.46, "r²SCAN+rVV10": -1.63, "optB88-vdW": -1.56, "RPBE": -0.77, "range": "0.86 eV, 63% of their mean size (0.17 eV without RPBE)", "signs": "agree"}, "reaction_energy_eV": {"rev-vdW-DF2": 0.66, "r²SCAN+rVV10": 0.76, "optB88-vdW": 0.66, "RPBE": 0.58, "range": "0.18 eV, 27% of their mean size (0.10 eV without RPBE)", "signs": "agree"}, "rates": {"about": "By transition-state theory, at kT/h over the highest in free energy of the top and the two sides, with no tunnelling, diffusion or count of equivalent paths. Where two fragments meet, a constant is per site, and is to be multiplied by both coverages. The adsorbate's atoms vibrate harmonically on a rigid slab, with imaginary modes and those under 50 cm⁻¹ raised to that, which understates the entropy of what is loosely bound.", "°C": [200, 300, 400], "forward": {"rev-vdW-DF2_zero_point_change_to_the_top_eV": -0.02, "rev-vdW-DF2_prefactor_over_the_top_at_300_°C_per_s": "1.3e+13", "log10_rate_constant_per_s": {"rev-vdW-DF2": [5.4, 6.8, 7.7], "r²SCAN+rVV10": [4.4, 5.9, 7.0], "optB88-vdW": [5.4, 6.8, 7.7], "RPBE": [5.8, 7.1, 8.0], "range": [1.4, 1.2, 1.0], "range_without_RPBE": [1.0, 0.9, 0.7]}}, "backward": {"rev-vdW-DF2_zero_point_change_to_the_top_eV": 0.0, "rev-vdW-DF2_prefactor_over_the_top_at_300_°C_per_s": "2.1e+12", "log10_rate_constant_per_s": {"rev-vdW-DF2": [11.4, 11.6, 11.7], "r²SCAN+rVV10": [11.5, 11.6, 11.7], "optB88-vdW": [11.4, 11.6, 11.7], "RPBE": [11.0, 11.2, 11.4], "range": [0.5, 0.4, 0.3], "range_without_RPBE": [0.1, 0.0, 0.0]}}, "from_the_gas": {"about": "Of an ideal gas that is trapped at every collision, and then either leaves or takes this step, on 15 sites a nm².", "collisions_per_site_and_s_at_10_Pa": [8100.0, 7300.0, 6800.0], "log10_chance_per_collision": {"rev-vdW-DF2": [0.0, 0.0, 0.0], "r²SCAN+rVV10": [0.0, 0.0, 0.0], "optB88-vdW": [0.0, 0.0, 0.0], "RPBE": [0.0, 0.0, 0.0], "range": [0.0, 0.0, 0.0], "range_without_RPBE": [0.0, 0.0, 0.0]}}}, "in_rev-vdW-DF2": {"apart": {"AlClF2*": "Al to 2 Al and 1 Ir; F to 1 Al (×2)", "AlClF*": "Al to 2 Al and 2 Ir; F to 1 Al", "F*": "F to 1 Al"}, "along_the_path": {"before": {"eV_against_the_top_on_the_structures_mesh": -0.73, "parting_Al1–F4_Å": 1.81, "bonded": "Al to 2 Al and 1 Ir; F to 1 Al (×2)"}, "top": {"eV_against_the_top_on_the_structures_mesh": 0.0, "parting_Al1–F4_Å": 2.95, "bonded": "Al to 1 Al and 2 Ir; F to 1 Al (×2)"}, "after": {"eV_against_the_top_on_the_structures_mesh": -0.06, "parting_Al1–F4_Å": 3.71, "bonded": "Al to 2 Al and 2 Ir; F to 1 Al (×2)"}}, "at_the_top": {"bonds_to_the_slab_Å": {"Al1–Ir(s)": [2.41, 2.95], "Al1–Al(s)": [2.74], "F3–Al(s)": [1.94], "F4–Al(s)": [1.71]}, "own_bonds_Å": {"Al1–Cl2": 2.09, "Al1–F3": 1.78}, "bader_charge_e": -0.44, "bader_charges_e": {"Al1": 2.18, "Cl2": -0.79, "F3": -0.94, "F4": -0.89}, "work_function_eV": {"clean": 5.22, "with_it": 5.95}, "d_band_centre_of_the_bonded_atoms_when_clean_eV": -1.69, "largest_move_of_a_slab_atom_Å": 0.51, "wavenumbers_cm-1": "99i 53 58 99 113 146 177 229 304 526 544 598", "structure_Å": "Al1 0.00 0.00 1.95; Cl2 -0.95 0.46 3.76; F3 1.06 -1.43 2.05; F4 2.80 0.91 2.21; Al(s) 1.32 -1.58 0.14; Ir(s) -1.36 -1.48 -0.21; Ir(s) 0.37 0.95 -0.23; Al(s) 2.93 0.97 0.51"}}, "notes": ["No barrier was sought between the gas and its adsorbed state."], "run_times": ["a search for a fragment's poses with the learned potential PET-MAD (68 atoms): 243 s on 16 vCPUs (AMD EPYC).", "a search for a step's saddles with the learned potential PET-MAD (68 atoms): 490 s on 16 vCPUs (AMD EPYC).", "rev-vdW-DF2 search for a saddle and its ends in our DFT code, with the learned potential PET-MAD choosing the steps, 2 runs (68 atoms): 194 to 795 s each on 16 vCPUs (AMD EPYC, Intel Xeon).", "rev-vdW-DF2 relaxation of a slab in our DFT code (64 atoms): 18 s on 16 vCPUs (AMD EPYC).", "rev-vdW-DF2 single point on a slab in our DFT code, with a search for lower electronic states, 3 runs (64 to 68 atoms): 18 to 246 s each on 16 vCPUs (AMD EPYC).", "r²SCAN+rVV10 single point on a slab in our DFT code, with a search for lower electronic states, 2 runs (64 to 68 atoms): 67 to 140 s each on 16 vCPUs (AMD EPYC).", "optB88-vdW single point on a slab in our DFT code, with a search for lower electronic states, 2 runs (64 to 68 atoms): 24 to 36 s each on 16 vCPUs (AMD EPYC).", "RPBE single point on a slab in our DFT code, with a search for lower electronic states, 2 runs (64 to 68 atoms): 18 to 81 s each on 16 vCPUs (AMD EPYC, Intel Xeon).", "searches for saddles and their ends with a learned potential, and not DFT (68 atoms): 11 s on one shared H100.", "rev-vdW-DF2 force constants of an adsorbate by finite differences in our DFT code (68 atoms): 298 s on 16 vCPUs (Intel Xeon)."]}